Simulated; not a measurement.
{"formula": "Ge11Si18P3", "space_group": "P1", "property": "plasma frequency and Fermi velocity", "method": {"name": "r²SCAN", "program": "The DFT code and BoltzTraP2 26.3.1", "known_error": "In our tests on 28 metals, its plasma frequencies missed the measured ones by 13% in the median and were mostly too high, most of all in the magnets Fe and FeSn, at 1.7 and 2.6 times the measured."}, "notes": ["BoltzTraP2 interpolated the bands from 1322 irreducible k-points. The sums over the Fermi surface are at 300 K, without spin–orbit coupling. The plasma frequency is Drude's, unscreened. All electrons are taken to have one mean free path λ, which isn't calculated. Correlations that make electrons heavier are left out."], "structure": {"cell": {"a": 6.743, "b": 10.241, "c": 10.439, "alpha": 99.1, "beta": 104.16, "gamma": 101.66}, "sites": [["Ge", "1a", 0, 0, 0], ["Ge", "1a", 0.002, 0.3704, 0.1266], ["Ge", "1a", 0.0037, 0.7456, 0.2525], ["Ge", "1a", 0.3713, 0.303, 0.8077], ["Ge", "1a", 0.3835, 0.065, 0.0673], ["Ge", "1a", 0.3899, 0.8179, 0.3103], ["Ge", "1a", 0.5019, 0.4972, 0.0066], ["Ge", "1a", 0.8526, 0.8049, 0.8117], ["Ge", "1a", 0.878, 0.9379, 0.1883], ["Ge", "1a", 0.8824, 0.6824, 0.444], ["Ge", "1a", 0.8922, 0.064, 0.5569], ["Si", "1a", 0.0011, 0.4898, 0.5037], ["Si", "1a", 0.0248, 0.1257, 0.3765], ["Si", "1a", 0.364, 0.6801, 0.9367], ["Si", "1a", 0.3719, 0.5583, 0.5628], ["Si", "1a", 0.3843, 0.4375, 0.1947], ["Si", "1a", 0.3974, 0.1848, 0.4332], ["Si", "1a", 0.4749, 0.7415, 0.755], ["Si", "1a", 0.4928, 0.1117, 0.875], ["Si", "1a", 0.5025, 0.8691, 0.1196], ["Si", "1a", 0.5043, 0.3707, 0.623], ["Si", "1a", 0.5163, 0.2543, 0.2576], ["Si", "1a", 0.8672, 0.1822, 0.9298], ["Si", "1a", 0.8763, 0.4346, 0.6881], ["Si", "1a", 0.8788, 0.5592, 0.0611], ["Si", "1a", 0.8864, 0.3081, 0.3154], ["Si", "1a", 0.9928, 0.2477, 0.7508], ["Si", "1a", 0.9923, 0.6189, 0.8763], ["Si", "1a", 0.9924, 0.8707, 0.6369], ["P", "1a", 0.3454, 0.9201, 0.7095], ["P", "1a", 0.5, 0.6221, 0.3826], ["P", "1a", 0.5239, 0.0069, 0.4921]], "relaxed_in": "r²SCAN", "starting_structure": "a calculated one from the Open Quantum Materials Database"}, "values": {"plasma_frequency_eV": 1.62, "rms_fermi_velocity_1e5_m_per_s": 3.16, "resistivity_times_mean_free_path_1e-16_ohm_m2": 63.2, "lowest_plasma_frequency_eV": 1.35, "highest_plasma_frequency_eV": 1.88, "resistivity_times_mean_free_path_along_best_axis_1e-16_ohm_m2": 50.3, "resistivity_times_mean_free_path_along_worst_axis_1e-16_ohm_m2": 83.7}, "ground_state": {"method": "r²SCAN", "program": "dft", "energy_above_hull_meV_per_atom": 85, "magnetic_order": "none"}, "notes_on_the_results": {"notes": ["The plasma frequency is 1.88 eV at 9° from [11−1], 1.60 at 21° from the normal to the bc plane and 1.35 at 11° from [1−1−1], with a root mean square of 1.62. On their own k-mesh, these sums have 0.21 states per eV and atom at the Fermi level.", "The resistivity times λ is 50.3 × 10⁻¹⁶ Ω m² at 5° from [11−1], 63.9 at 27° from the normal to the bc plane and 83.7 at 12° from [1−1−1], with a harmonic mean of 63.2."]}, "run_times": {"this_property": ["r²SCAN single point with band energies, 7 runs (32 atoms, 84 k-points): from 66 s (bands at 71 k-points) to 7.6 min (bands at 1,322 k-points) on 16 vCPUs (AMD EPYC), summing to 25 min.", "BoltzTraP2, band interpolation and Boltzmann transport, 4 runs (32 atoms): from 2 s (6 bands, 71 irreducible k-points) to 8 s (6 bands, 1,322 irreducible k-points) on 4 vCPUs (AMD EPYC), summing to 15 s.", "Together these used 6.6 vCPU-hours."]}}